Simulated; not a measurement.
{"formula": "Rb2SbBrCl6", "space_group": "P-1", "property": "effective masses", "method": {"name": "r²SCAN+rVV10 without spin–orbit coupling or phonons, as the bare bands' conductivity masses, averaged over each edge's carriers at 300 K", "program": "The DFT code and BoltzTraP2 26.3.1", "known_error": "In our tests against HSE06 with spin–orbit coupling, r²SCAN's mean masses were 8% off for the electrons of 12 semiconductors and 13% off for the holes of nine, which were mostly too light."}, "notes": ["A carrier's mass is the harmonic mean over directions.", "The distance to the next band is the least at one k-point, among the states within 0.1 eV of the edge.", "Spin–orbit coupling on its heavy atoms can change the masses markedly.", "Values are capped at 50 mₑ. A heavier mass is only rough, and the interpolation's noise can make it far too light.", "Coordinates of k are in the reciprocal axes of the conventional cell."], "caution": "The crystal's structure or ground state is in some doubt; see the notes after the results.", "structure": {"cell": {"a": 6.901, "b": 6.998, "c": 7.091, "alpha": 98.59, "beta": 86.23, "gamma": 92.48}, "sites": [["Rb", "1a", 0, 0, 0], ["Rb", "1f", 0.5, 0, 0.5], ["Sb", "1e", 0.5, 0.5, 0], ["Br", "1b", 0, 0, 0.5], ["Cl", "2i", 0.2543, 0.6761, 0.1994], ["Cl", "2i", 0.2687, 0.3898, 0.7663], ["Cl", "2i", 0.4149, 0.2168, 0.1515]], "relaxed_in": "r²SCAN+rVV10", "starting_structure": "a calculated one from the Alexandria database"}, "values": {"electron_mass_mₑ": 0.58, "electron_masses_by_direction_mₑ": {"at 15° from [1−1−1]": 0.31, "at 23° from the normal to the bc plane": 0.69, "at 6° from [01−1]": 2.3}, "electron_density_of_states_mass_mₑ": 0.71, "effective_density_of_conduction_states_at_300_K_per_cm3": 1.5e+19, "conduction_bottom_at": "Γ", "distance_to_the_next_conduction_band_eV": 3.83, "hole_mass_mₑ": 1.9, "hole_masses_by_direction_mₑ": {"at 5° from [011]": 0.88, "at 5° from the normal to the bc plane": 2.5, "at 3° from [01−1]": "over 50"}, "hole_density_of_states_mass_mₑ": 3.7, "effective_density_of_valence_states_at_300_K_per_cm3": 1.8e+20, "valence_top_at": "zone-boundary point k = (0.5, 0, 0)", "distance_to_the_next_valence_band_eV": 0.29}, "ground_state": {"method": "r²SCAN+rVV10", "program": "dft", "energy_above_hull_meV_per_atom": 62, "magnetic_order": "none"}, "notes_on_the_results": {"notes": ["Holes, whose edge lies at the zone-boundary point k = (0.5, 0, 0): 0.88 mₑ at 5° from [011], 2.50 at 5° from the normal to the bc plane and 56 at 3° from [01−1], with a harmonic mean of 1.93. Their density-of-states mass, with all bands and valleys, is 3.67 mₑ. At the edge's own wavevector, the next band lies 0.42 eV lower. Among the states within 0.1 eV of the edge, that vertical distance falls to about 0.29 eV.", "The remaining notes are on the crystal's structure and ground state.", "The crystal's relaxation moved far from the starting structure.", "At its size, the gap in r²SCAN+rVV10 is typically 20 to 40% too narrow, by our tests, and can be under half the real one."]}, "run_times": {"this_property": ["r²SCAN+rVV10 single point with band energies, 5 runs (10 atoms, 80 k-points): from 14 s (bands at 85 k-points) to 29 s (bands at 320 k-points) on 16 vCPUs (Intel Xeon), summing to 1.8 min.", "BoltzTraP2, band interpolation and Boltzmann transport (10 atoms, 4 bands, 616 irreducible k-points): 9 s on 4 vCPUs (AMD EPYC).", "Together these used 30 vCPU-minutes."]}}